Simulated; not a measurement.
{"formula": "PuTcB2", "space_group": "Pnma", "property": "a calculation that gave no result", "of": {"calculation": "a swap", "settings": {"elements": "metals"}}, "method": {"name": "a swap, for the crystal as relaxed in r²SCAN", "program": "dft"}, "notes": ["The remaining notes are on the crystal's structure and ground state.", "A partly filled 5f shell has several states in r²SCAN, and a calculation can end in one that is up to 0.1 eV per atom above the lowest, with another gap and another ranking of the magnetic orders. In our tests, r²SCAN's volumes for metals with moments on plutonium ran from 6% too small to 10% too large.", "The ground state's moments on plutonium are the spins alone, without the orbital moments that spin–orbit coupling brings. The real moments on plutonium, and their order, may be quite different, and in many such metals they vanish.", "DFT can miss strong correlation in the 5f bands of plutonium, so the real states at the Fermi level may be quite different.", "r²SCAN can give a metal moments that are too large, or that the real one lacks, and can choose the wrong order."], "structure": {"cell": {"a": 5.835, "b": 5.379, "c": 6.447}, "sites": [["Pu", "4c", 0.0033, 0.25, 0.1572], ["Tc", "4c", 0.1916, 0.25, 0.6835], ["B", "8d", 0.1268, 0.5836, 0.4629]], "relaxed_in": "r²SCAN", "starting_structure": "a calculated one from the Materials Project"}, "ground_state": {"method": "r²SCAN", "program": "dft", "energy_above_hull_meV_per_atom": 0, "magnetic_order": "antiferromagnetic"}, "notes_on_the_results": {"notes": ["It was stopped before it finished.", "The remaining notes are on the crystal's structure and ground state.", "Against the structure on which the magnetic orders were first compared, the lowest one's relaxation shifts atoms by up to 0.06 Å."]}, "run_times": {"this_calculation": ["The learned potential PET-OMat, relaxations of a supercell with an antisite pair (64 atoms, 16 defect positions): 39 s on 16 vCPUs (Intel Xeon).", "r²SCAN relaxation in a fixed cell, 7 runs (64 atoms, 24 k-points, spin-polarised): from 52 min (5 steps) to 4.5 h (20 steps) on 16 vCPUs (Intel Xeon), summing to 14 h.", "r²SCAN relaxation in a fixed cell, 3 runs (64 atoms, 24 k-points, spin-polarised): from 4.7 h (18 steps) to 4.8 h (12 steps) on 32 vCPUs (Intel Xeon), summing to 14 h.", "r²SCAN relaxation in a fixed cell, with its SCF unconverged, 6 runs (64 atoms, 24 k-points, spin-polarised): from 24 min to 3.4 h (8 steps) on 16 vCPUs (Intel Xeon), summing to 5.9 h.", "r²SCAN single point, 4 runs (spin-polarised): from 3.2 min (32 atoms, 48 k-points) to 68 min (64 atoms, 24 k-points) on 16 vCPUs (Intel Xeon), summing to 2.4 h.", "r²SCAN single point, 6 runs (64 atoms, 24 k-points, spin-polarised): 11 to 37 min each on 32 vCPUs (Intel Xeon), summing to 2.7 h.", "r²SCAN relaxation in a fixed cell, unfinished, 2 runs (64 atoms, 24 k-points, spin-polarised): 5.0 h each on 16 vCPUs (Intel Xeon).", "r²SCAN relaxation in a fixed cell, unfinished (64 atoms, 24 k-points, spin-polarised): 5.0 h on 32 vCPUs (Intel Xeon).", "r²SCAN single point, with its SCF unconverged, 4 runs (64 atoms, 24 k-points, spin-polarised): 17 to 26 min each on 16 vCPUs (Intel Xeon), summing to 86 min.", "Together these used 1247 vCPU-hours."]}}